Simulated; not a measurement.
{"formula": "Ni2VGa", "space_group": "Fm-3m", "property": "plasma frequency and Fermi velocity", "method": {"name": "r²SCAN", "program": "The DFT code and BoltzTraP2 26.3.1", "known_error": "In our tests on 28 metals, its plasma frequencies missed the measured ones by 13% in the median and were mostly too high, most of all in the magnets Fe and FeSn, at 1.7 and 2.6 times the measured."}, "notes": ["BoltzTraP2 interpolated the bands from 145 irreducible k-points. The sums over the Fermi surface are at 300 K, without spin–orbit coupling. The plasma frequency is Drude's, unscreened. All electrons are taken to have one mean free path λ, which isn't calculated. Correlations that make electrons heavier are left out."], "structure": {"cell": {"a": 5.741}, "sites": [["Ni", "8c", 0.25, 0.25, 0.25], ["V", "4a", 0, 0, 0], ["Ga", "4b", 0.5, 0.5, 0.5]], "relaxed_in": "r²SCAN", "starting_structure": "a measured one from the Crystallography Open Database"}, "values": {"plasma_frequency_eV": 3.58, "rms_fermi_velocity_1e5_m_per_s": 2.87, "resistivity_times_mean_free_path_1e-16_ohm_m2": 11.2}, "ground_state": {"method": "r²SCAN", "program": "dft", "energy_above_hull_meV_per_atom": 15, "magnetic_order": "none"}, "run_times": {"this_property": ["r²SCAN single point with band energies, 3 runs (4 atoms, 1,024 k-points): from 4 s (bands at 72 k-points) to 10 s (bands at 320 k-points) on 4 vCPUs, summing to 18 s.", "BoltzTraP2, band interpolation and Boltzmann transport, 2 runs (4 atoms, 4 bands): 4 s (72 irreducible k-points) and 4 s (145 irreducible k-points) on 4 vCPUs (Intel Xeon).", "Together these used 1.7 vCPU-minutes."]}}